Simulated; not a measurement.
{"step": "cyclo[CCCH2CH2CCCH2CH]* + O* → cyclo[CCCH2CH2CCCHCH]* + OH*", "face": "Ru(0001)", "about": "Part of a network of reactions for the thermal atomic layer deposition of Ru on itself. The slab was cut from the crystal at rev-vdW-DF2's lattice (a = 2.711, c = 4.276 Å), and is 6.4 Å thick, with its lowest 50% of atoms held. In rev-vdW-DF2's tests of this slab with Cl, CO and an adatom, a finer k-mesh than the energies' moved an energy of adsorption by up to 0.01 eV (0.5%), a wider cell (where the site was the same) by 0.01 eV (0.6%), and more held layers by 0.07 eV (3.3%), where the percentages are of those energies' mean size.", "method": "Plane-wave PAW DFT in our DFT code. rev-vdW-DF2 made the structures and vibrations, from starts that learned potentials proposed, and r²SCAN+rVV10, optB88-vdW and RPBE are single points on those structures. optB88-vdW is close kin to rev-vdW-DF2, so their agreement shows little, and RPBE has no dispersion, so it binds large fragments too weakly. A star marks what is adsorbed. Each fragment is alone in its cell on a clean face, where a film that grows is crowded and rough. Energies are electronic, with no zero-point energy unless they say so. The slab is Ru64, with its lowest 32 atoms held, in a cell of 1.02 nm² by 22.5 Å, with a dipole correction. Its k-mesh is 2×2 shifted for structures and 3×3 shifted for energies, which are extrapolated from a Gaussian smearing of 0.2 eV. Each energy had a search for lower electronic states. rev-vdW-DF2's also tested for a magnet, and the other methods have spin only where it found one. Wavenumbers are with the slab held still, so by the reduced mass the stretch of a bond to one of its atoms is too low, by up to about half where that atom is much the lighter. Reactants and products are each at their lowest found, and apart, from runs that aren't among those timed here. Atoms count as bonded within 1.22 times the sum of their covalent radii plus 0.1 Å, and hollows of different stacking aren't told apart.", "search": "The learned potential PET-MAD began 18 scans and 40 guesses with the bonds half made, and refined the lowest, which it also tried at 24 other places. Another learned potential climbed from 32 copies of the lowest tops. DFT tried 4 of the lowest paths, and a lower one may exist. Moves between sites and conformers are taken to be faster than the step. One calculator jumped between all these structures, which is the likely cause of any warning on its trajectory's energy.", "known_errors": ["Against 15 barriers of small molecules on Ru, Rh, Ir and NiAl, derived from measurements (three are those of functionals that match molecular beams, one of them RPBE), the mean absolute error was 0.41 eV (46% of the mean size) in rev-vdW-DF2, 0.50 (55%) in r²SCAN+rVV10, 0.35 (39%) in optB88-vdW and 0.16 (18%) in RPBE. On average rev-vdW-DF2 put the 7 from the gas 0.56 eV (77%) too low, the 5 splittings on the surface 0.29 eV (31%) too low and the 3 recombinations 0.28 eV (22%) too high. In rev-vdW-DF2, 29 differences between them of over 0.2 eV (0.87 on average) were 58% off, and 86% had the right sign. So rev-vdW-DF2 missed our pass mark (0.2 eV and 25%, with differences under 50% off and 85% right in sign). RPBE met it. Trends between faces are barely tested. No measured case had a halogen, a precursor or a large ligand, or was on Mo or a silicide.", "A random 162 steps were searched again on PET-MAD alone, about three times as hard and from another seed. In rev-vdW-DF2 its top was over 0.1 eV lower (about 14% of a typical barrier) in 24, and that much higher in 11. Only 10 of the lower ones were converged saddles that lead to the products, and those were at most 0.5 eV lower.", "As a test of the program alone, VASP made r²SCAN+rVV10 single points on the same structures for 1099 steps of smaller fragments without spin. Its barriers differed from our DFT code's by a mean 0.004 eV (0.6% of their mean size), and by at most 0.03."], "outcome": "The top is a saddle that was converged on DFT's forces, with a negative curvature along its mode. DFT relaxations from its two sides gave the structures before and after it. Those could stop at 0.05 eV/Å, so either may be a shelf and no true minimum.", "top_above_the_reactants_eV": {"rev-vdW-DF2": 1.6, "r²SCAN+rVV10": 1.73, "optB88-vdW": 1.68, "RPBE": 1.67, "range": "0.13 eV, 8% of their mean size (0.13 eV without RPBE)"}, "reaction_energy_eV": {"rev-vdW-DF2": 0.45, "r²SCAN+rVV10": 0.5, "optB88-vdW": 0.45, "RPBE": 0.43, "range": "0.07 eV, 15% of their mean size (0.05 eV without RPBE)", "signs": "agree"}, "rates": {"about": "By transition-state theory, at kT/h over the highest in free energy of the top and the two sides, with no tunnelling, diffusion or count of equivalent paths. Where two fragments meet, a constant is per site, and is to be multiplied by both coverages. The adsorbate's atoms vibrate harmonically on a rigid slab, with imaginary modes and those under 50 cm⁻¹ raised to that, which understates the entropy of what is loosely bound.", "°C": [200, 300, 400], "forward": {"rev-vdW-DF2_zero_point_change_to_the_top_eV": -0.19, "rev-vdW-DF2_prefactor_over_the_top_at_300_°C_per_s": "9.6e+12", "log10_rate_constant_per_s": {"rev-vdW-DF2": [-2.1, 0.6, 2.5], "r²SCAN+rVV10": [-3.5, -0.5, 1.5], "optB88-vdW": [-3.0, -0.1, 1.9], "RPBE": [-2.9, -0.1, 2.0], "range": [1.4, 1.1, 1.0], "range_without_RPBE": [1.4, 1.1, 1.0]}}, "backward": {"rev-vdW-DF2_zero_point_change_to_the_top_eV": -0.16, "rev-vdW-DF2_prefactor_over_the_top_at_300_°C_per_s": "2.4e+12", "log10_rate_constant_per_s": {"rev-vdW-DF2": [1.8, 3.7, 5.0], "r²SCAN+rVV10": [1.0, 3.0, 4.4], "optB88-vdW": [1.0, 3.0, 4.4], "RPBE": [0.8, 2.8, 4.2], "range": [1.0, 0.9, 0.8], "range_without_RPBE": [0.8, 0.7, 0.6]}}}, "in_rev-vdW-DF2": {"apart": {"cyclo[CCCH2CH2CCCH2CH]*": "C to 3 Ru (×2); C to 2 Ru (×2); C to 1 Ru", "O*": "O to 3 Ru", "cyclo[CCCH2CH2CCCHCH]*": "C to 2 Ru (×4); C to 1 Ru (×2)", "OH*": "O to 3 Ru"}, "along_the_path": {"before": {"eV_against_the_top_on_the_structures_mesh": -1.21, "parting_C11–H12_Å": 1.1, "forming_H12–O16_Å": 2.25, "bonded": "C to 3 Ru (×2); C to 2 Ru (×2); C to 1 Ru; O to 3 Ru"}, "top": {"eV_against_the_top_on_the_structures_mesh": 0.0, "parting_C11–H12_Å": 1.49, "forming_H12–O16_Å": 1.17, "bonded": "C to 3 Ru (×2); C to 2 Ru (×2); C to 1 Ru; O to 3 Ru"}, "after": {"eV_against_the_top_on_the_structures_mesh": -0.83, "parting_C11–H12_Å": 3.33, "forming_H12–O16_Å": 0.98, "bonded": "C to 2 Ru (×4); C to 1 Ru (×2); O to 2 Ru"}}, "at_the_top": {"bonds_to_the_slab_Å": {"C1–Ru(s)": [2.02, 2.19, 2.25], "C2–Ru(s)": [2.1, 2.15, 2.44], "C9–Ru(s)": [2.06, 2.19], "C10–Ru(s)": [2.09, 2.2], "C14–Ru(s)": [2.27], "O16–Ru(s)": [2.06, 2.11, 2.3]}, "own_bonds_Å": {"C1–C2": 1.46, "C2–C3": 1.53, "C3–C6": 1.56, "C6–C9": 1.52, "C9–C10": 1.4, "C10–C11": 1.47, "C1–C14": 1.47, "C11–C14": 1.46, "H12–O16": 1.17}, "bader_charge_e": -1.71, "bader_charges_e": {"C1": -0.37, "C2": -0.31, "C3": 0.05, "C6": 0.04, "C9": -0.27, "C10": -0.27, "C11": -0.12, "C14": -0.08, "O16": -0.95}, "work_function_eV": {"clean": 5.3, "with_it": 4.35}, "d_band_centre_of_the_bonded_atoms_when_clean_eV": -1.46, "largest_move_of_a_slab_atom_Å": 0.18, "wavenumbers_cm-1": "1414i 133 154 199 210 245 276 289 302 336 371 409 451 457 500 532 553 599 673 712 754 780 805 849 884 901 977 990 1008 1018 1092 1123 1139 1168 1229 1236 1260 1261 1342 1376 1411 1422 2763 2923 2942 2958 2991 3047", "structure_Å": "C1 0.00 0.00 1.47; C2 -1.00 1.05 1.63; C3 -1.01 1.86 2.94; H4 -0.54 1.26 3.74; H5 -2.04 2.08 3.25; C6 -0.24 3.19 2.73; H7 0.13 3.58 3.69; H8 -0.95 3.97 2.36; C9 0.90 3.04 1.73; C10 1.77 1.94 1.73; C11 1.96 0.84 2.69; H12 3.38 0.61 2.33; H13 2.03 1.06 3.76; C14 1.20 -0.33 2.25; H15 1.20 -1.24 2.86; O16 4.25 0.69 1.55; Ru(s) -1.22 -0.81 0.07; Ru(s) 1.59 -0.75 0.06; Ru(s) 0.30 1.70 0.11; Ru(s) -2.38 1.63 0.09; Ru(s) 1.57 4.03 0.05; Ru(s) 3.04 1.64 0.10; Ru(s) 5.67 1.63 0.01; Ru(s) 4.31 -0.69 0.02"}}, "run_times": ["a search for a fragment's poses with the learned potential PET-MAD (79 atoms): 350 s on 16 vCPUs (AMD EPYC).", "a search for a step's saddles with the learned potential PET-MAD (80 atoms): 1,615 s on 16 vCPUs (Intel Xeon).", "rev-vdW-DF2 search for a saddle and its ends in our DFT code, with the learned potential PET-MAD choosing the steps, 2 runs (80 atoms): 839 to 2,773 s each on 16 vCPUs (Intel Xeon).", "rev-vdW-DF2 relaxation of a slab in our DFT code (64 atoms): 29 s on 16 vCPUs (AMD EPYC).", "rev-vdW-DF2 single point on a slab in our DFT code, with a search for lower electronic states, 3 runs (64 to 80 atoms): 16 to 314 s each on 16 vCPUs (AMD EPYC, Intel Xeon).", "r²SCAN+rVV10 single point on a slab in our DFT code, with a search for lower electronic states, 2 runs (64 to 80 atoms): 130 to 180 s each on 16 vCPUs (AMD EPYC, Intel Xeon).", "optB88-vdW single point on a slab in our DFT code, with a search for lower electronic states, 2 runs (64 to 80 atoms): 32 to 46 s each on 16 vCPUs (AMD EPYC).", "RPBE single point on a slab in our DFT code, with a search for lower electronic states, 2 runs (64 to 80 atoms): 24 to 82 s each on 16 vCPUs (AMD EPYC, Intel Xeon).", "searches for saddles and their ends with a learned potential, and not DFT (80 atoms): 18 s on one shared H100.", "rev-vdW-DF2 force constants of an adsorbate by finite differences in our DFT code, 3 runs (80 atoms): 425 to 949 s each on 16 vCPUs (AMD EPYC, Intel Xeon)."]}